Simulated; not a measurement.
{"material": "amorphous Lu₂Si₂O₇ on GaN", "family": "amorphous insulators on GaN and silicon carbide", "design": {"channel": "GaN", "host": "Si", "guest": "Lu", "share": 0.5, "nitrogen": 0}, "what": "one cell of amorphous Lu₂Si₂O₇", "formula": "Lu20O70Si20", "method": "Quenched from the melt with the learned potential PET-MAD, which also gave the vibrations, and relaxed with its cell in r²SCAN (our DFT code). The gap with vibrations is from one snapshot, so its difference from the gap at rest is noisy. A gap is at Γ. It passes over one filled level for every 20 anions, and up to as many empty ones that are spread over fewer than ten atoms. The optical permittivity is from r²SCAN in VASP.", "check_against_measurements": {"summary": "Barriers for holes were compared with 18 photoemission values from three groups, mostly of simple oxides on GaN. A change of insulator within one group's values was 0.63 eV off, against 1.03 eV for predicting no change, but among the metal oxides alone it was hardly better than predicting no change. Barriers for electrons failed the same check (1.6 eV off, no better than no change), and oxynitrides, the interface's own dipole and the other properties are unchecked.", "properties": {"barrier for holes": {"bar": "missed, with an error in a change of 0.63 eV, where 0.5 was allowed and predicting no change gives 1.03", "least_change_taken_as_resolved": "0.65 eV"}}, "failed": {"barrier for electrons": "an error in a change of 1.63 eV, against a bar of 0.50 and 1.60 for predicting no change"}}, "known_limit": "Against 12 measured cases on GaN and SiC, ten of this method's conduction edges were within about 0.8 eV, as often high as low. MgO's was about 3 eV too low, and that of an oxide of Al and Ti 1.5 eV too high. So a change in the barrier for electrons between insulators was no better than predicting none.", "caveats": ["By our own rule, a cell is partly crystallised if its cations' strongest Bragg peak is over half a perfect crystal's. Glassy ones have 0.15 to 0.4 of it, and some lie between.", "The hybrid's gaps of these glasses can miss those of real films by about 2 eV either way. Silica's is 9.9 eV against a measured 8.9 (Afanas'ev and Stesmans, 2000), and MgO's barriers on GaN are 2.3 eV for holes and 0.1 for electrons, against a measured 1.2 and 2.8 (Supardan and colleagues, 2019)."], "quench_ps": 14.1, "partly_crystallised": false, "density_g_cm3": 5.468, "optical_permittivity_zz": 2.747, "gap_ev": {"r2scan": 4.647, "hse06": 5.814, "dielectric_dependent_pbe0": 7.687, "dielectric_dependent_pbe0_with_vibrations": 7.453}, "cations": {"Lu": {"anions_around": 6.35, "median_bond_angstrom": 2.268}, "Si": {"anions_around": 4.0, "median_bond_angstrom": 1.628}}, "largest_force_left_ev_angstrom": 0.042, "structure_from_learned_potential": {"lattice_angstrom": [[11.639, 0.0, 0.0], [0.0, 11.639, 0.0], [0.0, 0.0, 11.639]], "sites_fractional": [["Si", 0.7307, 0.7028, 0.5143], ["O", 0.5579, 0.9887, 0.3404], ["O", 0.6501, 0.6571, 0.6193], ["Si", 0.8116, 0.9247, 0.1326], ["Lu", 0.0662, 0.7762, 0.1562], ["Si", 0.1203, 0.8185, 0.725], ["O", 0.2657, 0.7675, 0.1408], ["Lu", 0.426, 0.6609, 0.2053], ["Lu", 0.343, 0.9424, 0.7881], ["O", 0.7088, 0.2668, 0.3119], ["Lu", 0.6411, 0.4467, 0.3917], ["O", 0.7725, 0.0327, 0.2131], ["O", 0.7087, 0.8985, 0.6718], ["Lu", 0.0996, 0.2578, 0.1573], ["Lu", 0.597, 0.9716, 0.5381], ["Lu", 0.6116, 0.1364, 0.1964], ["O", 0.2711, 0.1794, 0.1355], ["O", 0.6301, 0.6896, 0.1691], ["Lu", 0.5994, 0.786, 0.7554], ["O", 0.5006, 0.601, 0.797], ["O", 0.3691, 0.0582, 0.9294], ["O", 0.3115, 0.2378, 0.4989], ["O", 0.5364, 0.3183, 0.767], ["Si", 0.0228, 0.0324, 0.0723], ["O", 0.2761, 0.637, 0.327], ["O", 0.588, 0.1482, 0.881], ["Lu", 0.001, 0.6186, 0.6157], ["O", 0.7092, 0.8299, 0.461], ["O", 0.5827, 0.7219, 0.9517], ["O", 0.3762, 0.6265, 0.0077], ["O", 0.9056, 0.9673, 0.0371], ["O", 0.7203, 0.2737, 0.091], ["O", 0.2954, 0.0872, 0.686], ["O", 0.7025, 0.8786, 0.0592], ["Si", 0.5011, 0.604, 0.9342], ["Si", 0.4268, 0.0295, 0.3436], ["O", 0.9039, 0.2992, 0.8719], ["O", 0.2945, 0.8108, 0.4713], ["O", 0.0357, 0.1466, 0.9949], ["O", 0.1251, 0.8213, 0.3229], ["Lu", 0.1254, 0.0111, 0.3495], ["O", 0.7334, 0.6127, 0.4057], ["O", 0.9086, 0.456, 0.7037], ["O", 0.33, 0.3375, 0.2905], ["Si", 0.5987, 0.7888, 0.0771], ["Si", 0.8572, 0.429, 0.8407], ["O", 0.5258, 0.9293, 0.8559], ["O", 0.1408, 0.6658, 0.0039], ["Si", 0.3779, 0.2448, 0.1931], ["O", 0.9834, 0.6153, 0.2055], ["Lu", 0.8663, 0.13, 0.3398], ["O", 0.2581, 0.7953, 0.6878], ["O", 0.0959, 0.349, 0.9809], ["Lu", 0.0683, 0.5101, 0.3475], ["O", 0.8752, 0.8183, 0.1963], ["O", 0.8895, 0.2615, 0.5576], ["Si", 0.5891, 0.1921, 0.7415], ["O", 0.3173, 0.977, 0.2779], ["O", 0.1288, 0.9433, 0.0773], ["O", 0.4747, 0.828, 0.1238], ["O", 0.5341, 0.101, 0.6576], ["O", 0.5465, 0.4977, 0.0047], ["O", 0.3064, 0.8278, 0.9321], ["Lu", 0.5932, 0.4769, 0.6795], ["O", 0.2015, 0.4207, 0.4432], ["O", 0.1128, 0.6539, 0.4722], ["O", 0.5155, 0.4269, 0.5222], ["O", 0.9536, 0.471, 0.4906], ["O", 0.7632, 0.465, 0.2241], ["Lu", 0.8686, 0.9091, 0.5593], ["Si", 0.2029, 0.7333, 0.3989], ["Si", 0.509, 0.0436, 0.9342], ["Si", 0.8695, 0.4, 0.5758], ["O", 0.0718, 0.6956, 0.7606], ["O", 0.91, 0.5178, 0.9305], ["Lu", 0.0919, 0.0656, 0.686], ["Si", 0.2687, 0.7212, 0.008], ["O", 0.378, 0.6302, 0.5746], ["Lu", 0.3743, 0.5062, 0.4462], ["O", 0.0428, 0.8688, 0.6204], ["Lu", 0.0479, 0.5147, 0.0451], ["O", 0.1172, 0.4304, 0.1959], ["O", 0.4618, 0.8422, 0.6355], ["O", 0.7194, 0.4317, 0.8337], ["Lu", 0.7938, 0.6469, 0.2378], ["Si", 0.8154, 0.1536, 0.6156], ["O", 0.9581, 0.0003, 0.4192], ["Lu", 0.3272, 0.955, 0.0879], ["O", 0.4974, 0.5387, 0.3166], ["O", 0.7553, 0.0852, 0.5069], ["O", 0.8628, 0.7146, 0.5644], ["O", 0.1758, 0.0611, 0.5151], ["O", 0.5289, 0.0383, 0.0707], ["O", 0.4014, 0.0347, 0.4824], ["O", 0.9124, 0.2848, 0.2246], ["Si", 0.0348, 0.2547, 0.8981], ["O", 0.1426, 0.9327, 0.8033], ["O", 0.4854, 0.2785, 0.1136], ["O", 0.0941, 0.2136, 0.7842], ["Si", 0.3538, 0.7625, 0.59], ["Si", 0.2386, 0.2966, 0.3943], ["Lu", 0.6021, 0.3365, 0.9605], ["O", 0.7253, 0.2067, 0.7058], ["O", 0.445, 0.1588, 0.2873], ["O", 0.7364, 0.4266, 0.5581], ["Si", 0.3025, 0.1086, 0.5511], ["O", 0.9079, 0.0652, 0.6672], ["O", 0.0164, 0.0801, 0.205], ["O", 0.1397, 0.2158, 0.3421], ["Si", 0.7821, 0.3294, 0.2034]]}, "structure_after_r2scan": {"lattice_angstrom": [[11.596, -0.096, 0.284], [-0.096, 11.82, 0.01], [0.284, 0.01, 11.488]], "sites_fractional": [["Si", 0.7297, 0.7046, 0.5105], ["O", 0.5592, 0.9905, 0.3374], ["O", 0.6487, 0.6575, 0.6201], ["Si", 0.8151, 0.9236, 0.1313], ["Lu", 0.0682, 0.7778, 0.1572], ["Si", 0.11, 0.8221, 0.7303], ["O", 0.2649, 0.7654, 0.1411], ["Lu", 0.4262, 0.6526, 0.2069], ["Lu", 0.3403, 0.9447, 0.7876], ["O", 0.7067, 0.2668, 0.3101], ["Lu", 0.6398, 0.4457, 0.3917], ["O", 0.7749, 0.0319, 0.2106], ["O", 0.7043, 0.9009, 0.6689], ["Lu", 0.1034, 0.261, 0.1544], ["Lu", 0.5963, 0.9736, 0.5363], ["Lu", 0.6156, 0.1343, 0.1925], ["O", 0.2718, 0.1768, 0.1388], ["O", 0.6352, 0.6866, 0.1677], ["Lu", 0.5948, 0.7867, 0.7549], ["O", 0.504, 0.597, 0.8005], ["O", 0.369, 0.0544, 0.9327], ["O", 0.3051, 0.2371, 0.5003], ["O", 0.5358, 0.3175, 0.7715], ["Si", 0.0302, 0.0341, 0.0702], ["O", 0.2679, 0.6337, 0.3286], ["O", 0.5883, 0.149, 0.8829], ["Lu", 0.991, 0.6192, 0.6205], ["O", 0.7076, 0.8291, 0.4576], ["O", 0.5869, 0.7211, 0.9516], ["O", 0.3774, 0.6235, 0.0106], ["O", 0.9146, 0.9669, 0.0347], ["O", 0.7226, 0.274, 0.0863], ["O", 0.2869, 0.087, 0.6885], ["O", 0.707, 0.8779, 0.0585], ["Si", 0.506, 0.602, 0.9385], ["Si", 0.4277, 0.0293, 0.345], ["O", 0.904, 0.2978, 0.8754], ["O", 0.3013, 0.8093, 0.4671], ["O", 0.0436, 0.1468, 0.99], ["O", 0.1262, 0.8223, 0.3262], ["Lu", 0.1258, 0.0151, 0.3448], ["O", 0.7308, 0.6122, 0.4036], ["O", 0.9106, 0.4488, 0.6989], ["O", 0.3295, 0.3337, 0.2909], ["Si", 0.6037, 0.7861, 0.0789], ["Si", 0.8602, 0.4243, 0.8407], ["O", 0.5269, 0.9306, 0.8549], ["O", 0.144, 0.6648, 0.001], ["Si", 0.3784, 0.2403, 0.1946], ["O", 0.9872, 0.6165, 0.2049], ["Lu", 0.8679, 0.1317, 0.3357], ["O", 0.2483, 0.8003, 0.6874], ["O", 0.0967, 0.3497, 0.977], ["Lu", 0.0827, 0.5192, 0.3454], ["O", 0.8751, 0.8174, 0.1936], ["O", 0.8904, 0.2627, 0.5461], ["Si", 0.5873, 0.1933, 0.7426], ["O", 0.3189, 0.9765, 0.2817], ["O", 0.1347, 0.9461, 0.0831], ["O", 0.4778, 0.8211, 0.1302], ["O", 0.5323, 0.1014, 0.6614], ["O", 0.5485, 0.499, 0.0114], ["O", 0.3147, 0.8223, 0.9291], ["Lu", 0.5964, 0.4755, 0.6836], ["O", 0.1987, 0.4192, 0.4475], ["O", 0.113, 0.6606, 0.4831], ["O", 0.5126, 0.4302, 0.5304], ["O", 0.9555, 0.4755, 0.4833], ["O", 0.7655, 0.4629, 0.219], ["Lu", 0.8677, 0.9104, 0.5583], ["Si", 0.2026, 0.7372, 0.4015], ["Si", 0.5093, 0.0422, 0.9343], ["Si", 0.8715, 0.3987, 0.5683], ["O", 0.0549, 0.7016, 0.7647], ["O", 0.9149, 0.5146, 0.9264], ["Lu", 0.0862, 0.0624, 0.6914], ["Si", 0.2729, 0.7178, 0.0075], ["O", 0.3714, 0.634, 0.5814], ["Lu", 0.3712, 0.5049, 0.4598], ["O", 0.0359, 0.877, 0.6286], ["Lu", 0.0491, 0.5141, 0.0436], ["O", 0.1221, 0.4327, 0.1923], ["O", 0.457, 0.8435, 0.6371], ["O", 0.7224, 0.4299, 0.8352], ["Lu", 0.7973, 0.6435, 0.233], ["Si", 0.8148, 0.1563, 0.6099], ["O", 0.9558, 0.0013, 0.4142], ["Lu", 0.3337, 0.9465, 0.0921], ["O", 0.4946, 0.5379, 0.3224], ["O", 0.7536, 0.0878, 0.5039], ["O", 0.8616, 0.7175, 0.5581], ["O", 0.1738, 0.0578, 0.5142], ["O", 0.5268, 0.0336, 0.0724], ["O", 0.4014, 0.0377, 0.4859], ["O", 0.9131, 0.285, 0.2152], ["Si", 0.0361, 0.256, 0.8955], ["O", 0.1349, 0.9314, 0.813], ["O", 0.4881, 0.2749, 0.1116], ["O", 0.0926, 0.2183, 0.775], ["Si", 0.3495, 0.7647, 0.5913], ["Si", 0.2334, 0.2962, 0.3977], ["Lu", 0.6006, 0.3368, 0.9627], ["O", 0.7242, 0.2117, 0.7022], ["O", 0.4449, 0.1568, 0.2874], ["O", 0.738, 0.4254, 0.5551], ["Si", 0.2974, 0.109, 0.5522], ["O", 0.9034, 0.0699, 0.6629], ["O", 0.0182, 0.0855, 0.2026], ["O", 0.134, 0.2175, 0.3458], ["Si", 0.7833, 0.3287, 0.1986]]}, "run_times": ["r²SCAN and HSE06 on the channel's crystal in our DFT code (4 atoms): 11 s on 16 vCPUs (Intel Xeon).", "melt, quench and vibrations of the glass with PET-MAD, 6 runs (110 atoms): 1,744 to 3,877 s each on 4 vCPUs (AMD EPYC).", "r²SCAN relaxation of the glass in our DFT code, 6 runs (110 atoms): 116 to 485 s each on 16 vCPUs (AMD EPYC, Intel Xeon).", "levels of the glass in our DFT code, once with HSE06 and twice with dielectric-dependent PBE0, 6 runs (110 atoms): 393 to 853 s each on 16 vCPUs (AMD EPYC, Intel Xeon).", "melt and quench of the insulator on the channel with PET-MAD, 10 runs (287 atoms): 1,226 to 1,706 s each on 16 vCPUs (AMD EPYC).", "r²SCAN relaxation of the stack in our DFT code, 10 runs (377 atoms): 458 to 959 s each on 16 vCPUs (Intel Xeon)."]}